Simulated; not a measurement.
{"material": "CoSi on Ga₂AsSb(110)", "family": "semiconductors under one contact", "design": {"semiconductor": "Ga2AsSb", "face": "(110)", "contact": "CoSi"}, "name": "CoSi on Ga₂AsSb(110)", "semiconductor": "Ga2AsSb", "semiconductor_face": "(110)", "contact": "CoSi", "contact_structure": "FeSi type", "contact_space_group": "P2_13", "spin": "none, so any magnetic order is left out", "terminating_element": null, "segregated_element": null, "method": "Periodic cells of alternating semiconductor and contact, each with two interfaces and its own orientation of the contact, which takes the strain. The learned potential PET-MAD chose each cell's endings and arrangement. Our DFT code then relaxed all but the semiconductor's middle in r²SCAN (PAW, 480 eV). A barrier joins r²SCAN's Fermi level to the bulk's HSE06 band edges through the electrostatic potential in that middle, with spin–orbit coupling in the valence edge. It and the interface energy are means of the cell's two interfaces. The interface energy is against the bulk semiconductor and the strained contact, whose strain energy is the learned potential's, at the chemical potentials given, which are in the middle of any range that is left free, and against the pure element for any added atoms. That with no reservoir has each cell at the potentials that favour it least, of those that the two crystals allow with the difference between the two mixed elements held as given. A relaxation has settled once its forces are under 0.12 eV/Å and the next step promises under 0.03 eV, or once they are under 0.35 eV/Å and two steps have gained under 0.03 eV.", "check_against_measurements": {"summary": "The calculated electron barriers were compared with 84 published values, for cleanly laid metals and a few silicides on 16 semiconductors, and their difference between two semiconductors under one contact was 0.42 eV off (root mean square), or 0.38 eV without two partly finished cases. Diamond, SiC, GaN and ZnO were then set aside, as their barriers had been 0.6 to 1.2 eV off in separate checks of changing the contact, and on the other eleven it was 0.30 eV off, against 0.58 eV for predicting none, with barriers that were 0.16 eV too low on average, and nearly 0.4 eV on ZnS, ZnTe and CdTe. The difference between two contacts on one III–V crystal was worse than predicting none, and so was that between two nitrides or other such compounds on Si or Ge. On Ge, counting a later comparison, six of the seven contacts that were calculated under 0.35 eV measure 0.49 to 0.60. The ordered alloys, InAs, GaSb, AlSb, AlP, BP, BAs, BeTe, CdSe, the polar faces of CdS, compound contacts on any of these but Si and Ge, hole barriers, interface energies and the effect of changing the face are unchecked.", "properties": {"electron barrier": {"bar": "missed, with an error in a change of 0.42 eV, against a bar of 0.40 and 1.50 for predicting no change, once two partly finished cases are counted", "least_change_taken_as_resolved": "0.45 eV"}}, "failed": {"a barrier's change between two contacts on one III–V crystal": "an error in a change of 0.22 eV, against a bar of 0.40 and 0.17 for predicting no change", "a barrier's change between two nitrides or other such compounds on Si or Ge": "an error in a change of 0.36 eV, against a bar of 0.40 and 0.26 for predicting no change"}}, "notes": ["with one cell, the barrier is that of the arrangement found, and another search could give a different one", "arsenic's chemical potential is against its layers as r²SCAN relaxed them, which lie much further apart than in grey arsenic", "every interface is clean and at 0 K; the search lets the outer 3 to 4 Å of each crystal mix, which for a reactive metal can take up most or all of the contact, as that may be only 11 Å thick", "the search is short and can miss the lowest arrangement, and the barriers have no image lowering or band bending", "the k-mesh is shifted to leave out the zone's centre, so states at a band's very edge aren't sampled; a negative barrier means that the Fermi level lies in the band, and its size is rough", "VASP supplied the band edges' small steps from the k-mesh to the true extrema, and the spin–orbit shift", "the two mixed elements' chemical potentials differ as the energies of formation of GaAs and GaSb do, or as nearly as the contact allows", "Ga₂AsSb is an ordered crystal, which stands for the alloy with equal parts", "a parent compound's calculated gap is 0.2 to 0.4 eV too narrow, so this crystal's is probably narrower than the real alloy's"], "caution": "Some of these results are doubtful; see the notes after them.", "electron_barrier_eV": 0.14, "hole_barrier_eV": 0.28, "hse06_band_gap_eV": 0.41, "interface_energy_J_per_m2": 1.58, "interface_energy_with_no_reservoir_J_per_m2": 1.69, "values_are": "means over the cells", "cells_without_a_result": 0, "barrier_standard_error_eV": 0.14, "barrier_standard_error_is": "from the 0.14 eV by which such a contact's cells usually scatter", "chemical_potentials_against_the_elements_eV": {"Ga": -0.2, "As": -0.63, "Sb": -0.2, "Co": -0.49, "Si": -0.49}, "cells": [{"contact_face": "(100)", "contact_strains_percent": [1.1, -4.7], "area_angstrom2": 74.0, "formula": "As18Co56Ga39Sb21Si54", "electron_barrier_eV": 0.14, "hole_barrier_eV": 0.28, "interface_energy_J_per_m2": 1.58, "rough_electron_barriers_at_the_semiconductors_upper_and_lower_faces_from_the_field_in_its_middle_eV": [0.23, 0.04], "k_mesh": [4, 2, 1], "largest_force_eV_per_angstrom": 0.114, "relaxation_settled": true, "thickest_mixed_layer_angstrom": 0.0, "contact_atoms": 110, "contact_atoms_over_3.6_angstrom_from_the_semiconductors": 80, "structure_from_the_learned_potential": {"lattice_angstrom": [[0.0, 5.905, 0.0], [-12.527, 0.0, 0.0], [-0.96, -2.382, 43.171]], "species": ["Co", "Co", "Co", "Co", "Si", "Si", "Si", "Si", "Si", "Si", "Co", "Co", "Co", "Si", "Co", "Si", "Co", "Co", "Co", "Co", "Si", "Si", "Si", "Si", "Si", "Si", "Co", "Si", "Co", "Co", "Co", "Ga", "Sb", "Sb", "Ga", "Ga", "Sb", "As", "Ga", "As", "As", "Ga", "Ga", "Ga", "Ga", "Ga", "Sb", "Sb", "Sb", "As", "Ga", "As", "Ga", "As", "Ga", "Ga", "Sb", "Ga", "Sb", "Ga", "Sb", "As", "Ga", "As", "Ga", "As", "Ga", "Ga", "Sb", "Ga", "Sb", "Ga", "Sb", "As", "Ga", "As", "Ga", "As", "Ga", "Ga", "Sb", "Ga", "Sb", "Ga", "Sb", "As", "As", "As", "Ga", "Ga", "Ga", "Ga", "Ga", "Ga", "Sb", "Sb", "Sb", "Ga", "As", "Ga", "As", "Ga", "As", "Ga", "Sb", "Ga", "Sb", "Sb", "Ga", "Co", "Co", "Co", "Si", "Co", "Si", "Si", "Si", "Si", "Si", "Co", "Si", "Co", "Co", "Co", "Si", "Co", "Co", "Co", "Si", "Si", "Co", "Si", "Si", "Si", "Si", "Co", "Si", "Co", "Co", "Co", "Co", "Co", "Co", "Co", "Si", "Si", "Si", "Si", "Si", "Si", "Si", "Si", "Co", "Co", "Co", "Co", "Co", "Co", "Co", "Co", "Si", "Si", "Si", "Si", "Si", "Si", "Si", "Si", "Co", "Co", "Co", "Co", "Co", "Co", "Co", "Co", "Si", "Si", "Si", "Si", "Si", "Si", "Si", "Si", "Co", "Co", "Co", "Co"], "cartesian_positions_angstrom": [[-0.151, 3.724, -16.601], [-9.54, 0.767, -16.574], [-3.292, 0.749, -16.539], [-6.413, 3.704, -16.532], [-1.06, 1.67, -16.494], [-10.463, 4.621, -16.493], [-4.217, 4.602, -16.417], [-7.304, 1.659, -16.416], [-11.027, 2.266, -15.676], [-1.613, 5.188, -15.646], [-12.041, 6.02, -15.654], [-2.608, 3.08, -15.63], [-8.884, 3.093, -15.637], [-7.884, 5.197, -15.606], [-5.759, 6.037, -15.591], [-4.756, 2.208, -15.498], [-0.373, 2.281, -14.416], [-9.824, 5.192, -14.392], [-3.434, 5.164, -14.354], [-6.659, 2.292, -14.274], [-2.649, 1.328, -14.262], [-8.86, 1.33, -14.184], [-5.705, 4.344, -14.098], [-11.995, 4.309, -14.013], [-11.38, 0.807, -13.579], [-1.895, 3.762, -13.436], [-10.362, 2.836, -13.46], [-8.268, 3.747, -13.42], [-7.343, 5.799, -13.39], [-1.012, 5.897, -13.34], [-4.035, 2.931, -13.303], [-4.232, 5.17, -11.938], [-5.878, 1.538, -11.988], [-2.464, 1.475, -11.579], [-8.426, 5.807, -11.371], [-12.432, 5.897, -11.285], [-10.35, 1.724, -11.206], [-4.206, 4.366, -9.514], [-6.25, 2.918, -9.603], [-8.274, 4.43, -9.337], [-0.04, 4.499, -9.287], [-2.087, 3.078, -9.412], [-10.438, 3.254, -9.151], [-4.199, 5.752, -7.373], [-8.288, 5.817, -7.276], [-0.033, 5.871, -7.23], [-6.236, 1.492, -7.378], [-2.133, 1.484, -7.331], [-10.417, 1.458, -7.268], [-8.351, 4.429, -5.22], [-10.439, 3.055, -5.22], [-4.176, 4.429, -5.22], [-6.264, 3.055, -5.22], [-12.527, 4.429, -5.22], [-2.088, 3.055, -5.22], [-8.351, 5.803, -3.132], [-10.439, 1.476, -3.132], [-4.176, 5.803, -3.132], [-6.264, 1.476, -3.132], [-12.527, 5.803, -3.132], [-2.088, 1.476, -3.132], [-8.351, 4.429, -1.044], [-10.439, 3.055, -1.044], [-4.176, 4.429, -1.044], [-6.264, 3.055, -1.044], [-12.527, 4.429, -1.044], [-2.088, 3.055, -1.044], [-8.351, 5.803, 1.044], [-10.439, 1.476, 1.044], [-4.176, 5.803, 1.044], [-6.264, 1.476, 1.044], [-12.527, 5.803, 1.044], [-2.088, 1.476, 1.044], [-8.351, 4.429, 3.132], [-10.439, 3.055, 3.132], [-4.176, 4.429, 3.132], [-6.264, 3.055, 3.132], [-12.527, 4.429, 3.132], [-2.088, 3.055, 3.132], [-8.351, 5.803, 5.22], [-10.439, 1.476, 5.22], [-4.176, 5.803, 5.22], [-6.264, 1.476, 5.22], [-12.527, 5.803, 5.22], [-2.088, 1.476, 5.22], [-0.012, 4.422, 7.295], [-8.34, 4.424, 7.292], [-4.182, 4.423, 7.295], [-10.434, 3.069, 7.289], [-2.109, 3.036, 7.333], [-6.253, 3.034, 7.329], [-0.017, 5.864, 9.328], [-8.314, 5.808, 9.362], [-4.211, 5.692, 9.438], [-10.42, 1.479, 9.36], [-2.148, 1.445, 9.438], [-6.236, 1.472, 9.449], [-10.461, 3.193, 11.331], [-0.047, 4.487, 11.385], [-2.167, 3.195, 11.393], [-8.304, 4.428, 11.443], [-6.156, 3.023, 11.593], [-4.185, 4.553, 11.633], [-8.531, 5.913, 13.398], [-10.608, 1.673, 13.408], [-0.075, 5.76, 13.528], [-5.656, 0.999, 13.669], [-2.375, 2.095, 13.991], [-3.536, 4.858, 15.293], [-1.321, 5.919, 15.478], [-4.496, 2.703, 15.503], [-7.575, 5.821, 15.547], [-9.714, 4.857, 15.569], [-10.695, 2.831, 15.614], [-0.254, 2.002, 15.661], [-6.739, 2.027, 15.733], [-12.336, 4.343, 16.172], [-6.067, 4.266, 16.292], [-9.196, 1.321, 16.341], [-1.93, 3.391, 16.386], [-3.043, 1.234, 16.477], [-5.169, 0.441, 16.505], [-11.324, 0.462, 16.518], [-8.241, 3.432, 16.561], [-2.01, 5.18, 17.729], [-10.485, 4.295, 17.769], [-1.093, 1.34, 17.754], [-4.228, 4.273, 17.763], [-5.149, 2.248, 17.801], [-8.273, 5.222, 17.821], [-7.368, 1.338, 17.831], [-11.392, 2.262, 17.824], [-2.601, 2.825, 18.592], [-11.996, 5.754, 18.617], [-5.732, 5.744, 18.644], [-0.458, 3.659, 18.674], [-8.867, 2.818, 18.672], [-6.705, 3.656, 18.718], [-3.589, 0.696, 18.698], [-9.842, 0.706, 18.726], [-1.357, 5.732, 19.95], [-10.752, 2.789, 19.988], [-7.612, 5.737, 20.001], [-4.479, 2.777, 19.974], [-3.565, 4.817, 20.022], [-0.437, 1.873, 20.012], [-9.824, 4.828, 20.043], [-6.688, 1.873, 20.053], [-2.98, 1.303, 20.852], [-12.384, 4.262, 20.848], [-9.247, 1.309, 20.88], [-6.111, 4.257, 20.874], [-2.001, 3.408, 20.895], [-11.399, 0.459, 20.903], [-8.257, 3.411, 20.926], [-5.124, 0.453, 20.919], [-1.102, 1.329, 22.174], [-10.493, 4.285, 22.19], [-7.358, 1.332, 22.205], [-4.231, 4.28, 22.191], [-2.025, 5.188, 22.24], [-11.415, 2.24, 22.249], [-8.277, 5.192, 22.269], [-5.151, 2.236, 22.263], [-11.994, 5.76, 23.073], [-8.855, 2.809, 23.099], [-5.727, 5.758, 23.103], [-2.602, 2.805, 23.078], [-3.587, 0.699, 23.126], [-0.456, 3.658, 23.111], [-9.845, 0.707, 23.13], [-6.713, 3.653, 23.146], [-1.358, 5.736, 24.385], [-10.745, 2.785, 24.397], [-7.606, 5.735, 24.42], [-4.487, 2.782, 24.41], [-3.58, 4.829, 24.486], [-0.436, 1.877, 24.452], [-9.816, 4.831, 24.477], [-6.693, 1.875, 24.506], [-3.0, 1.309, 25.302], [-12.385, 4.263, 25.289], [-9.244, 1.309, 25.317], [-6.125, 4.26, 25.342], [-2.004, 3.414, 25.325], [-11.393, 0.459, 25.314], [-8.261, 3.414, 25.359], [-5.135, 0.453, 25.378]]}, "structure_relaxed_in_r2scan": {"lattice_angstrom": [[0.0, 5.905, 0.0], [-12.527, 0.0, 0.0], [-0.942, -2.4, 43.206]], "species": ["Co", "Co", "Co", "Co", "Si", "Si", "Si", "Si", "Si", "Si", "Co", "Co", "Co", "Si", "Co", "Si", "Co", "Co", "Co", "Co", "Si", "Si", "Si", "Si", "Si", "Si", "Co", "Si", "Co", "Co", "Co", "Ga", "Sb", "Sb", "Ga", "Ga", "Sb", "As", "Ga", "As", "As", "Ga", "Ga", "Ga", "Ga", "Ga", "Sb", "Sb", "Sb", "As", "Ga", "As", "Ga", "As", "Ga", "Ga", "Sb", "Ga", "Sb", "Ga", "Sb", "As", "Ga", "As", "Ga", "As", "Ga", "Ga", "Sb", "Ga", "Sb", "Ga", "Sb", "As", "Ga", "As", "Ga", "As", "Ga", "Ga", "Sb", "Ga", "Sb", "Ga", "Sb", "As", "As", "As", "Ga", "Ga", "Ga", "Ga", "Ga", "Ga", "Sb", "Sb", "Sb", "Ga", "As", "Ga", "As", "Ga", "As", "Ga", "Sb", "Ga", "Sb", "Sb", "Ga", "Co", "Co", "Co", "Si", "Co", "Si", "Si", "Si", "Si", "Si", "Co", "Si", "Co", "Co", "Co", "Si", "Co", "Co", "Co", "Si", "Si", "Co", "Si", "Si", "Si", "Si", "Co", "Si", "Co", "Co", "Co", "Co", "Co", "Co", "Co", "Si", "Si", "Si", "Si", "Si", "Si", "Si", "Si", "Co", "Co", "Co", "Co", "Co", "Co", "Co", "Co", "Si", "Si", "Si", "Si", "Si", "Si", "Si", "Si", "Co", "Co", "Co", "Co", "Co", "Co", "Co", "Co", "Si", "Si", "Si", "Si", "Si", "Si", "Si", "Si", "Co", "Co", "Co", "Co"], "cartesian_positions_angstrom": [[-0.158, 3.746, -16.592], [-9.548, 0.789, -16.565], [-3.318, 0.77, -16.531], [-6.422, 3.722, -16.525], [-1.078, 1.693, -16.513], [-10.477, 4.645, -16.507], [-4.234, 4.626, -16.432], [-7.32, 1.679, -16.444], [-11.038, 2.287, -15.689], [-1.635, 5.207, -15.67], [-12.058, 6.052, -15.65], [-2.623, 3.094, -15.616], [-8.896, 3.119, -15.63], [-7.904, 5.217, -15.636], [-5.781, 6.069, -15.581], [-4.766, 2.228, -15.5], [-0.385, 2.297, -14.415], [-9.838, 5.208, -14.385], [-3.442, 5.195, -14.357], [-6.677, 2.304, -14.278], [-2.651, 1.347, -14.259], [-8.875, 1.342, -14.215], [-5.709, 4.352, -14.123], [-11.992, 4.318, -14.073], [-11.379, 0.825, -13.583], [-1.874, 3.794, -13.462], [-10.353, 2.859, -13.447], [-8.252, 3.779, -13.45], [-7.333, 5.841, -13.412], [-0.997, 5.91, -13.346], [-4.016, 3.006, -13.275], [-4.213, 5.106, -11.874], [-5.844, 1.536, -12.022], [-2.514, 1.475, -11.594], [-8.408, 5.779, -11.386], [-12.446, 5.883, -11.29], [-10.336, 1.704, -11.218], [-4.219, 4.326, -9.45], [-6.266, 2.867, -9.632], [-8.266, 4.422, -9.332], [-0.034, 4.494, -9.273], [-2.077, 3.052, -9.42], [-10.432, 3.25, -9.159], [-4.202, 5.734, -7.362], [-8.284, 5.81, -7.271], [-0.03, 5.873, -7.219], [-6.234, 1.486, -7.375], [-2.134, 1.473, -7.326], [-10.414, 1.457, -7.269], [-8.351, 4.429, -5.22], [-10.439, 3.055, -5.22], [-4.176, 4.429, -5.22], [-6.264, 3.055, -5.22], [-12.527, 4.429, -5.22], [-2.088, 3.055, -5.22], [-8.351, 5.803, -3.132], [-10.439, 1.476, -3.132], [-4.176, 5.803, -3.132], [-6.264, 1.476, -3.132], [-12.527, 5.803, -3.132], [-2.088, 1.476, -3.132], [-8.351, 4.429, -1.044], [-10.439, 3.055, -1.044], [-4.176, 4.429, -1.044], [-6.264, 3.055, -1.044], [-12.527, 4.429, -1.044], [-2.088, 3.055, -1.044], [-8.351, 5.803, 1.044], [-10.439, 1.476, 1.044], [-4.176, 5.803, 1.044], [-6.264, 1.476, 1.044], [-12.527, 5.803, 1.044], [-2.088, 1.476, 1.044], [-8.351, 4.429, 3.132], [-10.439, 3.055, 3.132], [-4.176, 4.429, 3.132], [-6.264, 3.055, 3.132], [-12.527, 4.429, 3.132], [-2.088, 3.055, 3.132], [-8.351, 5.803, 5.22], [-10.439, 1.476, 5.22], [-4.176, 5.803, 5.22], [-6.264, 1.476, 5.22], [-12.527, 5.803, 5.22], [-2.088, 1.476, 5.22], [-0.014, 4.414, 7.29], [-8.334, 4.42, 7.291], [-4.18, 4.42, 7.292], [-10.432, 3.066, 7.289], [-2.111, 3.03, 7.343], [-6.25, 3.034, 7.335], [-0.016, 5.855, 9.315], [-8.304, 5.805, 9.356], [-4.206, 5.676, 9.438], [-10.418, 1.47, 9.354], [-2.146, 1.433, 9.451], [-6.223, 1.463, 9.456], [-10.45, 3.177, 11.331], [-0.03, 4.478, 11.372], [-2.146, 3.177, 11.418], [-8.289, 4.409, 11.434], [-6.154, 3.007, 11.614], [-4.177, 4.536, 11.635], [-8.508, 5.892, 13.383], [-10.583, 1.672, 13.404], [-0.036, 5.745, 13.517], [-5.583, 0.971, 13.681], [-2.412, 2.107, 13.985], [-3.527, 4.869, 15.277], [-1.322, 5.939, 15.443], [-4.529, 2.704, 15.468], [-7.569, 5.862, 15.525], [-9.718, 4.888, 15.572], [-10.691, 2.863, 15.594], [-0.255, 2.017, 15.664], [-6.742, 2.042, 15.723], [-12.351, 4.362, 16.193], [-6.08, 4.286, 16.299], [-9.212, 1.338, 16.351], [-1.931, 3.401, 16.352], [-3.045, 1.26, 16.472], [-5.168, 0.453, 16.482], [-11.326, 0.481, 16.51], [-8.244, 3.45, 16.547], [-2.021, 5.185, 17.726], [-10.475, 4.302, 17.738], [-1.087, 1.34, 17.724], [-4.22, 4.283, 17.747], [-5.146, 2.266, 17.792], [-8.268, 5.229, 17.83], [-7.352, 1.339, 17.802], [-11.384, 2.27, 17.829], [-2.598, 2.827, 18.594], [-11.996, 5.751, 18.623], [-5.728, 5.742, 18.651], [-0.455, 3.662, 18.649], [-8.866, 2.816, 18.674], [-6.713, 3.653, 18.696], [-3.594, 0.708, 18.669], [-9.845, 0.708, 18.709], [-1.373, 5.741, 19.937], [-10.764, 2.797, 19.987], [-7.624, 5.743, 20.0], [-4.493, 2.788, 19.968], [-3.569, 4.824, 20.022], [-0.441, 1.88, 20.018], [-9.826, 4.833, 20.052], [-6.691, 1.876, 20.061], [-2.984, 1.314, 20.853], [-12.39, 4.271, 20.852], [-9.251, 1.318, 20.888], [-6.117, 4.266, 20.883], [-2.0, 3.411, 20.889], [-11.401, 0.461, 20.898], [-8.258, 3.412, 20.921], [-5.121, 0.454, 20.911], [-1.092, 1.329, 22.182], [-10.484, 4.284, 22.2], [-7.345, 1.33, 22.215], [-4.221, 4.281, 22.196], [-2.022, 5.195, 22.247], [-11.414, 2.246, 22.258], [-8.274, 5.197, 22.28], [-5.146, 2.241, 22.273], [-11.996, 5.759, 23.082], [-8.856, 2.807, 23.106], [-5.727, 5.758, 23.112], [-2.604, 2.806, 23.085], [-3.591, 0.704, 23.128], [-0.461, 3.665, 23.115], [-9.851, 0.714, 23.134], [-6.716, 3.66, 23.15], [-1.37, 5.743, 24.41], [-10.758, 2.79, 24.423], [-7.618, 5.742, 24.444], [-4.5, 2.787, 24.435], [-3.58, 4.827, 24.498], [-0.435, 1.877, 24.468], [-9.818, 4.829, 24.491], [-6.69, 1.872, 24.52], [-2.996, 1.314, 25.312], [-12.382, 4.268, 25.299], [-9.243, 1.314, 25.326], [-6.126, 4.265, 25.352], [-1.999, 3.41, 25.338], [-11.388, 0.456, 25.331], [-8.257, 3.408, 25.367], [-5.126, 0.449, 25.406]]}}], "notes_on_the_results": {"notes": ["at electron barriers under 0.19 eV the Fermi level is inside r²SCAN's own conduction band, whose electrons may hold the barrier up", "the search could add or remove atoms at the chemical potentials given, as if from a reservoir, and the interface energy includes what that gained; had the two crystals been their only source, with pure elements left over or the alloy's proportions shifted, the same cells would give 1.69 J/m², or less if those elements reacted in turn"]}, "run_times": ["structure search with the learned potential PET-MAD, 4 runs (106 to 188 atoms): 636 to 1,384 s each on 16 vCPUs (AMD EPYC).", "r²SCAN relaxation in our DFT code (188 atoms): 226 s on 16 vCPUs (AMD EPYC).", "r²SCAN single point in our DFT code (188 atoms): 1,021 s on 16 vCPUs (AMD EPYC)."]}